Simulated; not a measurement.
{"subject": "Segregation of Ru in place of Ni to the coincidence interface of NiAl(110) with Ta-terminated WC-type TaN(0001)", "series": ["Guests in place of Ni at the coincidence interface of NiAl(110) with Ta-terminated WC-type TaN(0001), in which the guest changes", "Ru in place of Ni at the interfaces of NiAl (CsCl type), in which the other material or the faces that meet changes"], "method": "Plane-wave PAW r²SCAN, at a cutoff of 510 eV, with no spin–orbit coupling, zero-point energy or entropy. The periodic cell has 296 sites and one guest for every 1.51 nm² of the interface, 11.8 Å from its images. Its size is fixed, and its second interface, whose atoms are held, is 12.5 Å away across the NiAl. The learned potential PET-MAD proposed forms at the interface from 104 starts. r²SCAN relaxed 15 of those forms, mostly the likeliest to be lowest. The perfect crystal, in a cell of 128 sites, was searched likewise. Throughout, the perfect crystal included, the guest replaces one Ni atom. It may prefer another sort of site, which isn't compared here. A guest beside a vacancy wasn't tried, and a large one may lie lower there. Nor was it tried on the sites of the TaN or inside that, where it may lie lower. Relaxations ran to 0.015 eV/Å, looser than the program's default, on 3 k-points with a Gaussian smearing of 0.25 eV. Each energy is a single point on 17 k-points, at a smearing of 0.15 eV, with a search for lower electronic states, extrapolated to no smearing. In those the program solves a few k-points and interpolates to the rest, which isn't its default, and the search's trials take a coarser mesh. The other cells' meshes are about as dense. The other methods are such single points on r²SCAN's lowest structures, scaled to their own volume of NiAl: PBEsol (480 eV, lengths × 0.9993) and RPBE (480 eV, lengths × 1.0186). Neighbours are an element's atoms up to 1.25 times as far as its nearest. A Bader charge is left out where the program warned that the basins are ill-defined. A segregation energy is a form's energy less that of the guest's lowest form in the perfect crystal, so a negative one means that the interface binds it. Whether the guest would dissolve or precipitate isn't tested.", "known_errors": "In our tests on 6 cases at interfaces, twice the area moved the lowest segregation energy by 0.04 eV on average (8% of the mean size, and at most 0.11 eV), and the change in the work of separation by 0.07 eV on average (8% of the mean size, and at most 0.18 eV). Harder searches on other potentials found a form over 0.05 eV lower, in the bulk or at the interface, in none of 20 random cases, and on the faces in 4 of 20. None of those tests had a compound wire or SiO2. ", "lab_check": "Too few measurements could be compared to pass or fail our segregation energies at interfaces. Against the only one, a loosely measured enthalpy at Al's interface with Al₂O₃, r²SCAN bound the guest too weakly, by 57% of the measured size.", "clean_interface": {"method": "r²SCAN", "surface_cells_of_wire_and_partner": [13, 20], "angle_between_their_shortest_lattice_vectors_deg": 16.1, "wire_strain_percent": 0, "partner_principal_strains_percent": [1.5, -0.6], "wire_thickness_A": 12.5, "partner_thickness_A": 11.0, "wire_atoms_in_a_full_layer": 26, "wire_atoms_added_at_the_interface": 0, "wires_outer_layers": [{"atoms": 26, "spacing_from_the_partners_first_layer_A": 2.31}], "pairs_across_the_interface": {"Al-N": {"shortest_A": 3.79}, "Al-Ta": {"shortest_A": 2.63, "within_3.49_A": {"pairs_per_nm2": 24.5, "mean_A": 2.92}}, "Ni-N": {"shortest_A": 3.62}, "Ni-Ta": {"shortest_A": 2.47, "within_3.53_A": {"pairs_per_nm2": 26.5, "mean_A": 2.9}}}, "work_of_separation_J_m2": 4.13, "work_of_parting_one_layer_within_the_wire_J_m2": 3.11, "found_by": "learned potentials' searches over translations and the number of the wire's formula units, with the lowest forms relaxed in r²SCAN. The orientation and termination were chosen, and the interface was kept sharp."}, "in_the_perfect_crystal": [{"form": "in place of Ni", "r²SCAN": {"site_without_the_guest": {"neighbours": "8 Al at a mean 2.48 Å and 6 Ni at a mean 2.86 Å", "Voronoi_volume_A3": 11.7}, "guest_to_neighbours_A": {"Al": [2.51, 2.51, 2.51, 2.51, 2.51, 2.51, 2.52, 2.52], "Ni": [2.86, 2.86, 2.86, 2.86, 2.86, 2.86]}, "guest_Voronoi_volume_A3": 12.1, "largest_move_of_the_host_A": 0.04, "guest_Bader_charge_e": -3.12}}], "at_the_interface": [{"form": "in place of Ni, 1.1 Å from the plane (the roomiest site)", "such_places_per_nm2": 0.66, "r²SCAN": {"site_without_the_guest": {"neighbours": "6 Al at a mean 2.55 Å, 3 Ta at a mean 2.85 Å and 4 Ni at a mean 2.88 Å", "Voronoi_volume_A3": 13.4}, "guest_to_neighbours_A": {"Al": [2.48, 2.49, 2.58, 2.6, 2.63, 2.69], "Ta": [2.65, 2.71, 3.19], "Ni": [2.85, 2.87, 2.9, 3.04]}, "guest_Voronoi_volume_A3": 13.8, "largest_move_of_the_host_A": 0.06, "segregation_energy_eV": -0.18}}, {"form": "in place of Ni, 3.1 Å from the plane", "such_places_per_nm2": 0.66, "r²SCAN": {"site_without_the_guest": {"neighbours": "8 Al at a mean 2.50 Å and 6 Ni at a mean 2.86 Å", "Voronoi_volume_A3": 11.9}, "guest_to_neighbours_A": {"Al": [2.48, 2.49, 2.51, 2.52, 2.53, 2.54, 2.57, 2.59], "Ni": [2.8, 2.82, 2.86, 2.86, 2.92, 2.96]}, "guest_Voronoi_volume_A3": 12.2, "largest_move_of_the_host_A": 0.05, "segregation_energy_eV": -0.16}}, {"form": "in place of Ni, 1.0 Å from the plane", "such_places_per_nm2": 0.66, "r²SCAN": {"site_without_the_guest": {"neighbours": "6 Al at a mean 2.58 Å, 3 Ni at a mean 2.66 Å and 3 Ta at a mean 2.84 Å", "Voronoi_volume_A3": 13.0}, "guest_to_neighbours_A": {"Al": [2.49, 2.53, 2.55, 2.59, 2.69, 2.79], "Ta": [2.58, 2.78], "Ni": [2.6, 2.65, 2.97, 3.12]}, "guest_Voronoi_volume_A3": 13.6, "largest_move_of_the_host_A": 0.15, "guest_Bader_charge_e": -2.36, "segregation_energy_eV": -0.15}}, {"form": "in place of Ni, 1.0 Å from the plane", "such_places_per_nm2": 0.66, "r²SCAN": {"site_without_the_guest": {"neighbours": "6 Al at a mean 2.49 Å, 2 Ta at a mean 2.65 Å and 4 Ni at a mean 3.01 Å", "Voronoi_volume_A3": 13.0}, "guest_to_neighbours_A": {"Al": [2.48, 2.5, 2.51, 2.53, 2.59, 2.61], "Ta": [2.67, 2.69, 3.33], "Ni": [2.88, 2.91, 3.02, 3.05]}, "guest_Voronoi_volume_A3": 13.5, "largest_move_of_the_host_A": 0.1, "segregation_energy_eV": -0.12}}, {"form": "in place of Ni, 3.1 Å from the plane", "such_places_per_nm2": 0.66, "r²SCAN": {"site_without_the_guest": {"neighbours": "8 Al at a mean 2.50 Å and 6 Ni at a mean 2.89 Å", "Voronoi_volume_A3": 12.0}, "guest_to_neighbours_A": {"Al": [2.5, 2.5, 2.53, 2.53, 2.53, 2.53, 2.54, 2.57], "Ni": [2.82, 2.84, 2.87, 2.93, 2.93, 2.93]}, "guest_Voronoi_volume_A3": 12.4, "largest_move_of_the_host_A": 0.07, "segregation_energy_eV": -0.12}}, {"form": "in place of Ni, 1.1 Å from the plane", "such_places_per_nm2": 0.66, "r²SCAN": {"site_without_the_guest": {"neighbours": "6 Al at a mean 2.55 Å, 2 Ta at a mean 2.67 Å and 4 Ni at a mean 2.88 Å", "Voronoi_volume_A3": 13.3}, "guest_to_neighbours_A": {"Al": [2.44, 2.51, 2.55, 2.59, 2.62, 2.72], "Ta": [2.62, 2.73], "Ni": [2.83, 2.89, 2.91, 3.02]}, "guest_Voronoi_volume_A3": 13.7, "largest_move_of_the_host_A": 0.1, "segregation_energy_eV": -0.1}}, {"form": "in place of Ni, 3.3 Å from the plane (the tightest site)", "such_places_per_nm2": 0.66, "r²SCAN": {"site_without_the_guest": {"neighbours": "8 Al at a mean 2.48 Å and 6 Ni at a mean 2.86 Å", "Voronoi_volume_A3": 11.6}, "guest_to_neighbours_A": {"Al": [2.48, 2.48, 2.48, 2.5, 2.51, 2.52, 2.53, 2.57], "Ni": [2.78, 2.79, 2.81, 2.88, 2.89, 3.06]}, "guest_Voronoi_volume_A3": 12.0, "largest_move_of_the_host_A": 0.1, "guest_Bader_charge_e": -3.31, "segregation_energy_eV": 0.02}}], "lowest_form": {"segregation_energy_eV": {"r²SCAN": -0.18, "PBEsol": -0.2, "RPBE": -0.17}, "agreement": "The methods agree on the sign. In r²SCAN, PBEsol and RPBE the interface binds the guest. They span 0.03 eV, or 15% of the largest."}, "cohesion": {"method": "The cell is parted between its two materials by 13 Å of vacuum, with a dipole correction, and relaxed. The change in the work of separation is the guest's energy on the faces less that in its lowest form at the interface (Rice and Wang's measure), so a positive one strengthens it and a negative one embrittles it. This is ideal brittle parting, with no plasticity, and it matters only as far as the guest gathers there. r²SCAN relaxed 5 of the potential's forms on the faces. The two materials stay joined at the cell's second interface.", "lab_check": "This sort missed its lab check, of the sign of a guest's effect on adhesion. With the guest in the lowest form that counted on either face, r²SCAN (in some cases r²SCAN+rVV10) had the right sign in 12 of 13 cases where it lowers a measured adhesion, and in 6 of 11 where it raises one (3 of 11 before we found values on oxides' faces unsound, and stopped counting them). With the guest kept on the wire's face those were 9 of 13 and 9 of 11. Most of the measurements are loose, and a bare face can be far more reactive than a real one.", "doubts": ["Some of these results are doubtful; see the notes after them."], "with_the_guest_on_the_face_of_the_wire": {"form": "in place of Ni, 2.1 Å beneath the outermost plane of the face of NiAl", "r²SCAN": {"site_without_the_guest": {"neighbours": "8 Al at a mean 2.50 Å and 6 Ni at a mean 2.84 Å", "Voronoi_volume_A3": 11.8}, "guest_to_neighbours_A": {"Al": [2.49, 2.5, 2.51, 2.51, 2.52, 2.52, 2.58, 2.59], "Ni": [2.82, 2.83, 2.85, 2.86, 2.86, 2.88]}, "guest_Voronoi_volume_A3": 12.2, "largest_move_of_the_host_A": 0.04, "guest_Bader_charge_e": -2.9, "change_in_work_function_eV": 0.01, "segregation_energy_eV": 0.03}, "change_in_work_of_separation_eV_per_guest": {"r²SCAN": 0.21, "PBEsol": 0.23, "RPBE": 0.22}, "at_this_coverage": {"r²SCAN": {"J_m2": 0.02, "percent_of_the_clean_work": 0.5}}, "agreement": "The methods agree on the sign. In r²SCAN, PBEsol and RPBE it raises the work of separation of the interface. They span 0.02 eV, or 9% of the largest."}, "with_the_guest_on_the_face_of_the_other_material": {"form": "1.8 Å beyond the outermost plane of the face of TaN, with one Ni site left empty on the other face", "r²SCAN": {"site_without_the_guest": {"neighbours": "6 Al at a mean 2.45 Å and 4 Ni at a mean 2.83 Å"}, "guest_to_neighbours_A": {"Ta": [2.48, 2.48, 2.5], "N": [3.3]}, "largest_move_of_the_host_A": 0.12, "guest_Bader_charge_e": -0.88, "change_in_work_function_eV": -0.31, "segregation_energy_eV": 0.73}, "change_in_work_of_separation_eV_per_guest": {"r²SCAN": 0.9, "PBEsol": 1.17, "RPBE": 0.77}, "at_this_coverage": {"r²SCAN": {"J_m2": 0.1, "percent_of_the_clean_work": 2.3}}, "agreement": "The methods agree on the sign. In r²SCAN, PBEsol and RPBE it raises the work of this parting, which isn't the easiest. They span 0.40 eV, or 34% of the largest."}, "notes_on_the_results": {"doubts": ["In r²SCAN, on the faces, the cell without the guest is magnetic, which may be an artefact.", "The clean NiAl parts more easily within itself, so this isn't where the joint would break, and its own atoms may also gain by staying on the other face."]}}, "structure": {"about": "The lowest form at the interface, relaxed in r²SCAN, in Å, from the guest outwards. The interface is normal to z.", "cell": [[-8.591, 8.099, 0.0], [-5.727, -12.149, 0.0], [-0.058, 0.435, 23.472]], "atoms": "Ru 0.00 0.00 0.00; Al 1.55 -1.94 -0.13; Al -1.43 2.04 -0.15; Al 1.49 0.14 -2.10; Al -1.37 0.09 -2.20; Al -1.60 -2.08 -0.20; Ta 0.06 1.42 2.23; Al 1.36 2.32 -0.10; Ta -0.60 -1.46 2.21; Ni 2.83 0.33 -0.05; Ni -2.86 -0.06 -0.26; Ni 0.04 -1.93 -2.16; Ni 0.01 2.14 -2.17; Ta 2.20 -0.66 2.21; Ta -2.81 0.62 2.13; N 0.53 -0.24 3.67; Ni 0.00 -3.85 0.00; Ni -2.87 -1.90 -2.27; Ni 3.03 -1.82 -2.13; Ni -2.75 2.17 -2.28; Ni 0.08 0.13 -4.20; Ni -0.40 4.19 0.05; Ni 2.96 2.18 -2.09; Ta 2.90 2.18 2.21; N -1.62 1.78 3.66; N -2.30 -1.05 3.64; Ta 1.49 -3.56 2.20; Ta -2.08 3.41 2.19; Al -4.01 2.27 -0.24; Al 1.57 -3.84 -2.12; N 1.27 2.59 3.69; Ta -3.46 -2.28 2.20; Al -1.40 -3.95 -2.12; Al 4.48 -1.51 -0.14; Al -4.20 0.18 -2.27; Al -4.40 -1.90 -0.25; N -0.17 -3.09 3.67; Al 1.53 -1.87 -4.15; Al -1.35 -1.88 -4.22; Ta 0.85 4.20 2.20; Al 1.48 4.13 -2.13; Ni 3.22 -3.72 -0.10; Al 1.52 2.17 -4.15; Al -1.37 4.19 -2.21; Al 4.45 0.23 -2.13; Al -1.33 2.18 -4.26; Al 4.54 2.04 -0.12; N 3.38 0.55 3.67; Ta -1.38 -4.29 2.21; Ni -2.98 -4.07 0.01; Ni 2.94 0.17 -4.11; N 2.67 -2.30 3.66; Ni -2.75 0.15 -4.28; Ni 3.15 4.00 -0.07; Ta 0.06 1.37 5.10; Ni -2.86 4.45 -0.08; Ta -0.66 -1.47 5.09; Ta 4.98 0.12 2.17; Ni -5.52 0.44 -0.22; Ta 4.32 -2.75 2.22; Ta 2.20 -0.66 5.09; Ni 0.08 -3.89 -4.11; Ta -2.81 0.56 5.06; N -4.49 0.95 3.63; Al 1.73 -5.64 -0.14; N -0.88 4.60 3.63; Ni 0.09 4.19 -4.20; Al 1.50 5.84 -0.09; Al -1.30 -5.92 -0.11; Ta -5.70 -0.31 2.14; N -3.03 -3.89 3.68; Al -4.21 -3.95 -2.16; Ni 0.14 -5.88 -2.11; Ta 2.92 2.17 5.10; Al -4.20 -1.86 -4.30; Ni 6.29 0.30 0.03; Al -4.15 4.26 -2.20; Ni -5.62 -1.83 -2.29; Ta 1.48 -3.50 5.09; Ni -2.80 -3.88 -4.18; Al -4.17 2.19 -4.27; Al 1.54 0.15 -6.17; Al 4.38 -1.85 -4.23; Al -1.31 0.16 -6.28; Al 4.40 2.18 -4.13; Al -1.34 6.27 -0.50; Ni 2.98 -3.89 -4.18; Ta -2.09 3.39 5.07; N 4.11 3.39 3.67; N -3.77 3.78 3.66; Al 4.46 4.19 -2.11; Ni 0.12 -1.88 -6.22; N 0.53 -0.26 6.54; Ta 3.61 5.03 2.22; Ni 2.96 4.17 -4.13; Ta -3.52 -2.27 5.07; N 1.94 -5.13 3.67; Ni -2.74 4.24 -4.26; Ni 0.16 6.19 -2.29; Ni 0.13 2.19 -6.24; N -5.19 -1.88 3.64; Ta 0.77 4.21 5.09; Ni 5.94 2.22 -2.16; Ta -1.38 6.23 2.13; Ta 0.68 -6.35 2.22; Ta -1.38 -4.30 5.10; Ta 5.75 2.97 2.20; N 1.97 5.43 3.69; Ta 3.54 -5.53 2.20; N -1.62 1.77 6.52; Ni 3.04 -5.84 -2.23; Ni -2.81 -6.02 -2.09; N -2.33 -1.06 6.52; N -0.91 -5.91 3.69; Ni -5.62 0.19 -4.26; Ni 2.96 -1.91 -6.20; Ni -2.76 -1.84 -6.32; N 1.25 2.58 6.54; Ta 5.06 0.14 5.07; Ni 2.95 2.20 -6.15; Al -6.97 -1.66 -0.15; Ni 5.85 0.16 -4.19; Ni -2.73 2.16 -6.31; Ta 4.35 -2.69 5.08; N -0.18 -3.09 6.54; Ni -2.78 6.28 -2.32; Al -1.35 -5.92 -4.14; N 6.24 1.35 3.64; N 3.40 0.55 6.53; Al 1.53 -5.90 -4.18; Al -1.36 -3.88 -6.17; N 2.67 -2.29 6.53; Al 1.52 -3.90 -6.17; Ta -4.96 2.57 5.07; Al 4.36 0.15 -6.16; Al -4.20 0.15 -6.30; Ta 1.51 7.09 2.26; Ta -5.67 -0.26 5.06; Al 1.54 4.22 -6.22; Al -1.30 6.24 -4.27; Al -1.31 4.21 -6.29; Al 1.56 6.21 -4.24; Ni 0.27 -7.78 -0.03; N -4.48 0.96 6.51; Ni 0.22 7.99 0.01; Ta 3.63 5.01 5.10; N -0.90 4.61 6.51; Ta 0.05 1.36 7.97; Ta -1.38 6.22 5.05; Ta -0.67 -1.48 7.98; N -3.07 6.62 3.63; Ta 0.76 -6.34 5.09; N -3.05 -3.90 6.53; Ta 5.78 2.98 5.08; Ni 0.21 0.19 -8.26; N -0.18 7.45 3.65; Ta 2.20 -0.66 7.98; Al 1.58 -7.86 -2.18; N -3.77 3.79 6.51; N 4.11 3.38 6.54; Ta -2.81 0.56 7.95; Al -4.18 -3.89 -6.29; N 1.96 -5.12 6.53; N -5.19 -1.87 6.51; Ni 0.07 -5.91 -6.17; Al 1.59 -1.85 -8.22; Al -1.27 -1.81 -8.29; Al -4.16 4.19 -6.23; Ni -5.64 -1.89 -6.28; Al 4.40 4.21 -6.16; Ni 2.95 0.18 -8.15; Al -1.26 8.30 -2.21; Al 1.57 2.25 -8.24; Al -1.26 2.17 -8.32; N 1.96 5.41 6.53; Ni 5.81 2.16 -6.18; Ta 2.92 2.17 7.99; Ni -2.75 0.15 -8.35; Ta 1.48 7.04 5.10; N 1.23 -7.97 3.64; Ta 1.48 -3.50 7.99; N -0.90 -5.93 6.54; Ni 0.11 6.24 -6.32; Ta -2.10 3.39 7.95; Ni 0.11 -7.93 -4.17; Ni 0.04 -3.87 -8.11; Ta -3.53 -2.28 7.96; Ni -2.75 -5.93 -6.24; Ta 0.76 4.19 7.97; Ni 2.95 -5.92 -6.24; N 6.26 1.37 6.52; Ta -1.38 -4.31 7.97; Ni -2.77 6.25 -6.27; Ni 0.14 8.25 -4.25; Ta -0.66 9.03 2.19; Ni 0.16 4.24 -8.31; N 0.52 -0.27 9.41; Ta 5.07 0.16 7.96; Ta 4.35 -2.68 7.95; Al 4.37 2.18 -8.17; Al -4.23 -1.87 -8.34; Ni -2.71 -3.82 -8.32; Al -4.23 2.10 -8.30; Ni 3.01 -3.96 -8.15; Al 4.37 -1.94 -8.28; N -1.62 1.77 9.38; Ni -2.79 4.11 -8.34; Ni 3.03 4.26 -8.20; Ta -4.96 2.58 7.96; N -2.35 -1.07 9.38; Ta -5.67 -0.25 7.95; N -3.05 6.63 6.51; N 1.23 2.56 9.41; N -0.19 7.44 6.52; N -0.20 -3.10 9.42; Ni 5.72 0.11 -8.18; N 3.40 0.55 9.40; N 2.68 -2.27 9.40; Ni -5.72 0.10 -8.29; Ta 3.63 5.00 7.98; Ta -1.38 6.23 7.95; Al 1.52 -7.95 -6.21; Al -1.31 -5.88 -8.24; Ta 0.77 -6.33 7.97; Al 1.47 -5.95 -8.22; Ta 5.78 2.98 7.98; N 1.25 -7.96 6.52; Al -1.17 0.00 -10.31; Ta -0.67 9.06 5.07; Al 1.62 0.35 -10.28; N -4.47 0.96 9.36; Al -1.33 8.24 -6.25; Al -1.38 6.18 -8.32; N -0.92 4.62 9.36; Al 1.57 6.30 -8.31; N -3.05 -3.92 9.39; Ni 0.58 -1.75 -10.46; Ni 0.26 2.32 -10.39; Ta 1.48 7.03 7.97; Al 1.49 -3.89 -9.93; N -3.76 3.81 9.36; N 4.10 3.37 9.42; Ni -2.55 1.96 -10.36; N -5.19 -1.86 9.37; N 1.99 -5.12 9.41; Ni -2.90 -1.69 -10.38; Al 1.54 -9.96 -4.24; Ta 0.02 1.35 10.85; Ni 3.02 2.46 -10.22; Al -1.27 -3.54 -10.31; Ta -0.75 -1.49 10.86; N 1.94 5.40 9.38; Al 4.18 0.08 -10.20; Ni 3.08 -2.19 -10.43; Ta 2.21 -0.68 10.86; N -0.90 -5.94 9.39; Al -4.35 0.29 -10.33; Al -1.28 4.20 -10.32; Ta -2.84 0.56 10.84; Al 1.73 4.49 -10.28; N 6.29 1.38 9.40; Ni 0.11 -7.99 -8.17; Ta 2.90 2.12 10.91; Ta -2.12 3.40 10.83; Ta 1.50 -3.50 10.91; Ta -3.53 -2.28 10.83; Ta 0.68 4.18 10.83; Ni 0.05 8.23 -8.31; Ta -1.39 -4.37 10.81; Al -4.23 3.79 -10.34; Al -4.22 -3.94 -10.31; Ni 5.72 1.94 -10.18; Ni -0.01 -5.72 -10.37; N -3.03 6.64 9.36; Ta 4.37 -2.63 10.78; Al 4.58 4.26 -10.17; N -0.17 7.44 9.39; Ta 5.13 0.16 10.84; Ni -5.70 -2.03 -10.41; Ta -0.66 9.07 7.96; Ni -2.52 -5.73 -10.35; Ta -4.89 2.58 10.85; Ni 0.01 6.29 -10.44; Ta -5.67 -0.22 10.82; Ni 2.46 -5.97 -10.48; N 1.25 -7.94 9.39; Ni -2.97 6.04 -10.43; Ta 3.55 5.00 10.85; Ta -1.39 6.24 10.83; Ta 0.79 -6.32 10.85; Ta 5.79 3.04 10.91; Ta 1.49 6.98 10.86; Al 1.49 -10.04 -8.27; Al -1.59 8.05 -10.25; Al 1.45 -8.15 -10.29; Ta -0.60 9.07 10.84"}, "run_times": ["relaxations with the learned potential PET-MAD, which propose the guest's sites, 3 runs (128 to 296 atoms): 56 to 852 s each on 16 vCPUs (AMD EPYC, Intel Xeon).", "r²SCAN relaxation, 2 runs (128 atoms): 128 to 284 s each on 8 vCPUs (AMD EPYC, Intel Xeon).", "r²SCAN single point, with a search for lower electronic states, in the DFT code, 3 runs (128 to 296 atoms): 36 to 715 s each on one H200.", "r²SCAN single point, with a search for lower electronic states, in the DFT code (128 atoms): 261 s on 16 vCPUs (AMD EPYC).", "PBEsol stresses of the perfect crystal, for its lattice, in the DFT code (2 atoms): 5 s on 16 vCPUs (AMD EPYC).", "PBEsol single point, with a search for lower electronic states, in the DFT code (128 atoms): 265 s on 16 vCPUs (Intel Xeon).", "PBEsol single point, with a search for lower electronic states, in the DFT code, 3 runs (128 to 296 atoms): 19 to 63 s each on one H200.", "RPBE stresses of the perfect crystal, for its lattice, in the DFT code (2 atoms): 7 s on 16 vCPUs (AMD EPYC).", "RPBE single point, with a search for lower electronic states, in the DFT code (128 atoms): 210 s on 16 vCPUs (Intel Xeon Platinum 8488C).", "RPBE single point, with a search for lower electronic states, in the DFT code, 5 runs (128 to 296 atoms): 23 to 267 s each on one H100.", "r²SCAN relaxation, 11 runs (296 atoms): 570 to 1,328 s each on 16 vCPUs (AMD EPYC, AMD EPYC 9755, Intel Xeon).", "r²SCAN relaxation, 12 runs (296 atoms): 22 to 43 s each on one H100.", "r²SCAN single point, with a search for lower electronic states, in the DFT code, 10 runs (296 atoms): 97 to 194 s each on one H100.", "PBEsol single point, with a search for lower electronic states, in the DFT code, 4 runs (296 atoms): 61 to 101 s each on one H100.", "RPBE single point, with a search for lower electronic states, in the DFT code, 2 runs (296 atoms): 45 to 95 s each on one H200.", "r²SCAN relaxation (296 atoms): 26 s on one H200."]}